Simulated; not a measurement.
{"formula": "LiSrCuF6", "space_group": "P312", "property": "electric field gradients and quadrupole couplings", "method": {"name": "r²SCAN", "program": "dft", "known_error": "In our tests on 74 crystals, none a known magnet or with a U, 83 quadrupole couplings lay typically 10% from the measured ones, but small ones can be far off, and in four salts with nearly degenerate d orbitals Fe's Mössbauer splittings were mostly 1.6 to 3 times too large."}, "notes": ["The gradients are for atoms at rest. Vzz is the tensor's principal value of largest size. A coupling is the size of eQVzz/h, for the isotope's tabulated quadrupole moment Q (Stone, IAEA, INDC(NDS)-0833, 2021).", "The gradients are those of the magnetic state, whose order, uneven filling of the orbitals or slight distortion can give a site a gradient or an asymmetry that the structure's symmetry forbids. Where it makes a site's atoms differ, the largest is given. An NQR line leaves out the hyperfine field of that order, which would split it.", "The remaining notes are on the crystal's structure and ground state.", "r²SCAN can choose the wrong magnetic order, or give one to a crystal that really has none."], "caution": "The crystal's structure or ground state is in some doubt; see the notes after the results.", "structure": {"cell": {"a": 5.111, "c": 5.21}, "sites": [["Li", "1a", 0, 0, 0], ["Sr", "1d", "1/3", "2/3", 0.5], ["Cu", "1e", "2/3", "1/3", 0], ["F", "6l", 0.3505, 0.0449, 0.7927]], "relaxed_in": "r²SCAN", "starting_structure": "a calculated one from the Alexandria database"}, "values": {"sites": {"Li": {"Vzz_1e21_V_per_m2": 0.0}, "Sr": {"Vzz_1e21_V_per_m2": -4.36, "asymmetry": 0.0, "isotope": "87Sr", "quadrupole_coupling_size_MHz": 32.2, "highest_NQR_line_MHz": 5.36}, "Cu": {"Vzz_1e21_V_per_m2": 0.27, "asymmetry": 0.0, "Vzz_axis": "along c", "isotope": "63Cu", "quadrupole_coupling_size_MHz": 1.41, "highest_NQR_line_MHz": 0.705}, "F": {"Vzz_1e21_V_per_m2": 12.0, "asymmetry": 0.17}}}, "ground_state": {"method": "r²SCAN", "program": "dft", "energy_above_hull_meV_per_atom": 0, "magnetic_order": "ferromagnetic", "kind_of_order_is_decided_in_this_method": false}, "notes_on_the_results": {"notes": ["By Löwdin's projections, Cu's d orbitals hold 8.77 electrons, and dxy + dx²−y² − (dxz + dyz)/2 − dz² is +0.01, with z along the axis of Vzz. These counts move charge from anions to cations, so they compare only between sites with like neighbours, and to about 0.03 electron. A positive imbalance makes Vzz more positive, but uneven p orbitals, which aren't counted, often outweigh it.", "At Li, Vzz is under 0.005 in size, and is counted as zero.", "The remaining notes are on the crystal's structure and ground state.", "The magnetic order is undecided, since the lowest states are too close to rank with confidence.", "The gap depends on the order: in r²SCAN and on the same k-points, another state, with opposed spins and no net moment, has a gap that is 0.08 eV wider.", "Without a U, the gap in r²SCAN of a compound with moments on an open d shell can be several times too narrow."]}, "run_times": {"this_property": ["r²SCAN single point with electric field gradients (9 atoms, 8×8×8 k-mesh, spin-polarised): 82 s on 4 vCPUs (Intel Xeon).", "r²SCAN single point (9 atoms, 8×8×8 k-mesh, spin-polarised): 87 s on 4 vCPUs (Intel Xeon).", "Together these used 11 vCPU-minutes."]}}